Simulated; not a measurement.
{"material": "amorphous Mg₀.₉Ta₀.₁O₀.₇N₀.₃ on InGaAs₂", "family": "amorphous insulators on silicon, germanium and other cubic channels", "design": {"channel": "InGaAs2", "host": "Mg", "guest": "Ta", "share": 0.1, "nitrogen": 0.3}, "what": "one cell of amorphous Mg₀.₉Ta₀.₁O₀.₇N₀.₃", "formula": "Mg63Ta7N21O49", "method": "Quenched from the melt with the learned potential PET-MAD, which also gave the vibrations, and relaxed with its cell in r²SCAN (our DFT code). The gap with vibrations is from one snapshot, so its difference from the gap at rest is noisy. A gap is at Γ. It passes over one filled level for every 20 anions, and up to as many empty ones that are spread over fewer than ten atoms. The optical permittivity is from r²SCAN in VASP.", "check_against_measurements": {"summary": "This method failed its check, against internal photoemission from one group on 12 channels and photoemission from seven groups on silicon. Between channels, a change in the insulator's conduction edge over the channel's valence edge was 0.68 eV off (root mean square), where 0.5 was allowed and predicting no change gives 0.70. A change of insulator was 0.69 eV off for electrons, against 0.64, and 0.87 for holes, against 0.92. Without silica, both were about twice as far off as predicting no change. Against internal photoemission, the conduction edges of insulators other than silica lay 0.5 eV too low on silicon, on average, and 0.5 eV too high on germanium. Barriers for holes were 0.7 eV too high on average, and Al₂O₃'s and HfO₂'s on silicon 0.9 to 2.3 eV too high. Nine of the alloy channels weren't compared, SiGe among them. The channel's gap, which the barrier for electrons subtracts, is unchecked, as are the density, the permittivity and the bonds.", "properties": {}}, "caveats": ["By our own rule, a cell is partly crystallised if its cations' strongest Bragg peak is over half a perfect crystal's. Glassy ones have 0.15 to 0.4 of it, and some lie between.", "The hybrid's gaps of these glasses can miss those of real films by about 2 eV either way. Silica's is 9.9 eV against a measured 8.9 (Afanas'ev and Stesmans, 2000)."], "quench_ps": 13.8, "partly_crystallised": false, "density_g_cm3": 3.965, "optical_permittivity_zz": 3.728, "gap_ev": {"r2scan": 2.74, "hse06": 3.449, "dielectric_dependent_pbe0": 4.315, "dielectric_dependent_pbe0_with_vibrations": 3.952}, "cations": {"Mg": {"anions_around": 4.778, "median_bond_angstrom": 2.087}, "Ta": {"anions_around": 5.0, "median_bond_angstrom": 1.972}}, "largest_force_left_ev_angstrom": 0.027, "structure_from_learned_potential": {"lattice_angstrom": [[11.801, 0.0, 0.0], [0.0, 11.801, 0.0], [0.0, 0.0, 11.801]], "sites_fractional": [["O", 0.802, 0.3114, 0.4014], ["Mg", 0.5714, 0.0047, 0.8256], ["O", 0.8363, 0.0587, 0.4984], ["O", 0.4809, 0.844, 0.5921], ["O", 0.0207, 0.1264, 0.0148], ["Mg", 0.8609, 0.7869, 0.2395], ["Mg", 0.4586, 0.8065, 0.9249], ["Mg", 0.6416, 0.1991, 0.6808], ["Mg", 0.5892, 0.7671, 0.679], ["O", 0.2681, 0.4809, 0.3601], ["Ta", 0.3355, 0.0817, 0.7687], ["Mg", 0.3489, 0.6442, 0.082], ["O", 0.7262, 0.0513, 0.7347], ["Mg", 0.4068, 0.2024, 0.5432], ["Ta", 0.6903, 0.8824, 0.0917], ["N", 0.7228, 0.7437, 0.5397], ["N", 0.1379, 0.3751, 0.0111], ["O", 0.9208, 0.1642, 0.8172], ["Mg", 0.8028, 0.6764, 0.6767], ["O", 0.1696, 0.8335, 0.7086], ["Mg", 0.3357, 0.837, 0.665], ["Mg", 0.1118, 0.7068, 0.0268], ["Mg", 0.6898, 0.8679, 0.4213], ["Mg", 0.8819, 0.4583, 0.3196], ["O", 0.1859, 0.6052, 0.1415], ["N", 0.3555, 0.3578, 0.6042], ["Mg", 0.0738, 0.2767, 0.2889], ["O", 0.5813, 0.3331, 0.0393], ["O", 0.8237, 0.2528, 0.6363], ["Mg", 0.0779, 0.8604, 0.3303], ["Mg", 0.6914, 0.4758, 0.7765], ["Mg", 0.8597, 0.1013, 0.9741], ["O", 0.0273, 0.8086, 0.1571], ["O", 0.9161, 0.8577, 0.3797], ["O", 0.0782, 0.2996, 0.4509], ["Mg", 0.1033, 0.0166, 0.9296], ["O", 0.1171, 0.9118, 0.4907], ["O", 0.7479, 0.7313, 0.0698], ["Mg", 0.5237, 0.417, 0.6433], ["O", 0.1716, 0.0659, 0.7929], ["O", 0.5011, 0.1046, 0.7073], ["Mg", 0.515, 0.2584, 0.8931], ["N", 0.053, 0.4439, 0.2414], ["Mg", 0.8737, 0.6703, 0.446], ["Mg", 0.0428, 0.2578, 0.9122], ["O", 0.1746, 0.9876, 0.2613], ["Mg", 0.6621, 0.6796, 0.9116], ["Ta", 0.0088, 0.5619, 0.6485], ["N", 0.3423, 0.235, 0.8589], ["Mg", 0.2386, 0.8382, 0.8668], ["Mg", 0.119, 0.2567, 0.6001], ["N", 0.7994, 0.9445, 0.9828], ["O", 0.9241, 0.9368, 0.7032], ["O", 0.7627, 0.1996, 0.0583], ["O", 0.4726, 0.6014, 0.4565], ["N", 0.0704, 0.613, 0.7943], ["Mg", 0.9131, 0.3371, 0.7596], ["O", 0.3571, 0.1514, 0.3867], ["Mg", 0.1389, 0.4838, 0.8783], ["O", 0.5783, 0.217, 0.5264], ["Mg", 0.418, 0.7597, 0.4612], ["N", 0.303, 0.4993, 0.8128], ["Mg", 0.5074, 0.0876, 0.3207], ["O", 0.4921, 0.6437, 0.97], ["Mg", 0.9385, 0.8852, 0.539], ["Mg", 0.3353, 0.3209, 0.3427], ["Mg", 0.3243, 0.5297, 0.5159], ["Mg", 0.9087, 0.799, 0.996], ["N", 0.5867, 0.5977, 0.7189], ["O", 0.4505, 0.1028, 0.1659], ["Mg", 0.4713, 0.5435, 0.3002], ["N", 0.1108, 0.3403, 0.7535], ["N", 0.7349, 0.9136, 0.2451], ["Ta", 0.7559, 0.3678, 0.0135], ["Mg", 0.4436, 0.5987, 0.8156], ["Mg", 0.2558, 0.2246, 0.0209], ["O", 0.5956, 0.5228, 0.1912], ["N", 0.5263, 0.8826, 0.0739], ["Mg", 0.2341, 0.6417, 0.7195], ["Mg", 0.9752, 0.4446, 0.081], ["O", 0.6429, 0.2017, 0.2719], ["Mg", 0.808, 0.2376, 0.229], ["N", 0.9505, 0.1483, 0.2798], ["Mg", 0.6219, 0.3405, 0.4253], ["O", 0.0239, 0.1223, 0.6018], ["Mg", 0.6028, 0.1545, 0.0991], ["Mg", 0.4968, 0.9997, 0.5651], ["Mg", 0.6971, 0.1362, 0.4413], ["Mg", 0.8152, 0.4058, 0.55], ["Mg", 0.2669, 0.9948, 0.4316], ["N", 0.3825, 0.9563, 0.855], ["O", 0.0676, 0.8504, 0.9257], ["O", 0.394, 0.6851, 0.2412], ["N", 0.9708, 0.7119, 0.5986], ["Mg", 0.2967, 0.1082, 0.2261], ["O", 0.3899, 0.8986, 0.3626], ["O", 0.4883, 0.3771, 0.3383], ["O", 0.1154, 0.6982, 0.3622], ["N", 0.8109, 0.4056, 0.1559], ["O", 0.6027, 0.3329, 0.7713], ["N", 0.2315, 0.2682, 0.2028], ["Mg", 0.4491, 0.8374, 0.2216], ["Mg", 0.7464, 0.5819, 0.1577], ["O", 0.2698, 0.7849, 0.0252], ["Mg", 0.0616, 0.0857, 0.1687], ["Mg", 0.195, 0.8974, 0.1208], ["Ta", 0.2049, 0.4261, 0.1498], ["Mg", 0.0264, 0.6287, 0.2256], ["Mg", 0.9382, 0.1977, 0.451], ["O", 0.238, 0.0502, 0.0504], ["O", 0.8445, 0.7371, 0.8345], ["Mg", 0.1383, 0.9911, 0.6412], ["O", 0.5987, 0.0051, 0.4353], ["Mg", 0.5793, 0.3567, 0.2073], ["O", 0.3635, 0.4718, 0.109], ["N", 0.8579, 0.6255, 0.2811], ["O", 0.9063, 0.3659, 0.931], ["N", 0.8594, 0.4983, 0.7122], ["Ta", 0.2809, 0.3542, 0.7533], ["O", 0.9741, 0.6084, 0.026], ["O", 0.6169, 0.8376, 0.8292], ["O", 0.9379, 0.502, 0.483], ["Mg", 0.0166, 0.7872, 0.7668], ["O", 0.2936, 0.7013, 0.5614], ["Mg", 0.7798, 0.8968, 0.8155], ["Mg", 0.1012, 0.4675, 0.4222], ["Mg", 0.2489, 0.6356, 0.2965], ["O", 0.1535, 0.5321, 0.5742], ["Mg", 0.5279, 0.4999, 0.0426], ["O", 0.3543, 0.7355, 0.7981], ["Mg", 0.8662, 0.0057, 0.3238], ["Ta", 0.8773, 0.0955, 0.6766], ["N", 0.3124, 0.0426, 0.604], ["O", 0.656, 0.4456, 0.5431], ["N", 0.7193, 0.5149, 0.9475], ["O", 0.5522, 0.1088, 0.9498], ["Mg", 0.1387, 0.7454, 0.5243], ["Mg", 0.8946, 0.5741, 0.882], ["Mg", 0.617, 0.6032, 0.5332], ["Mg", 0.424, 0.0214, 0.022]]}, "structure_after_r2scan": {"lattice_angstrom": [[11.387, -0.39, 0.402], [-0.39, 11.854, 0.149], [0.402, 0.149, 12.057]], "sites_fractional": [["O", 0.7867, 0.3168, 0.3936], ["Mg", 0.5797, 0.0034, 0.839], ["O", 0.8652, 0.0507, 0.527], ["O", 0.5097, 0.8557, 0.5683], ["O", 0.0321, 0.1358, 0.0148], ["Mg", 0.8497, 0.792, 0.2493], ["Mg", 0.4567, 0.8055, 0.9179], ["Mg", 0.6593, 0.1936, 0.7018], ["Mg", 0.5945, 0.7794, 0.6787], ["O", 0.2688, 0.4954, 0.36], ["Ta", 0.346, 0.0787, 0.7726], ["Mg", 0.3629, 0.663, 0.0942], ["O", 0.7382, 0.0465, 0.747], ["Mg", 0.3865, 0.1909, 0.5299], ["Ta", 0.6891, 0.8684, 0.0853], ["N", 0.7334, 0.7529, 0.5432], ["N", 0.1351, 0.3891, 0.0098], ["O", 0.9184, 0.1732, 0.8217], ["Mg", 0.7919, 0.6691, 0.6803], ["O", 0.1761, 0.8322, 0.6959], ["Mg", 0.3505, 0.8506, 0.6475], ["Mg", 0.1176, 0.7099, 0.0319], ["Mg", 0.6487, 0.8618, 0.443], ["Mg", 0.8709, 0.461, 0.3175], ["O", 0.1865, 0.6145, 0.151], ["N", 0.3355, 0.3315, 0.6058], ["Mg", 0.0514, 0.2748, 0.2854], ["O", 0.5671, 0.3282, 0.0446], ["O", 0.8209, 0.2446, 0.6314], ["Mg", 0.0685, 0.8724, 0.3349], ["Mg", 0.6788, 0.4726, 0.7773], ["Mg", 0.8592, 0.1035, 0.9756], ["O", 0.0331, 0.81, 0.1599], ["O", 0.9025, 0.8755, 0.3771], ["O", 0.1213, 0.2829, 0.4288], ["Mg", 0.0968, 0.007, 0.9365], ["O", 0.1165, 0.9422, 0.4857], ["O", 0.7405, 0.7191, 0.0614], ["Mg", 0.5213, 0.357, 0.6262], ["O", 0.1758, 0.0462, 0.7958], ["O", 0.5187, 0.0972, 0.7203], ["Mg", 0.5076, 0.2585, 0.9027], ["N", 0.0466, 0.443, 0.243], ["Mg", 0.8758, 0.6661, 0.4465], ["Mg", 0.0346, 0.2699, 0.9144], ["O", 0.1737, 0.9908, 0.2608], ["Mg", 0.6644, 0.6769, 0.8993], ["Ta", 0.0055, 0.5591, 0.6392], ["N", 0.3355, 0.2294, 0.8627], ["Mg", 0.2406, 0.8434, 0.8565], ["Mg", 0.1347, 0.2996, 0.5889], ["N", 0.8175, 0.9383, 0.9844], ["O", 0.9374, 0.9373, 0.7083], ["O", 0.7639, 0.203, 0.0592], ["O", 0.4759, 0.606, 0.4605], ["N", 0.0693, 0.6078, 0.7769], ["Mg", 0.9104, 0.3348, 0.7591], ["O", 0.3499, 0.1485, 0.3802], ["Mg", 0.1375, 0.4896, 0.8688], ["O", 0.5698, 0.2133, 0.5358], ["Mg", 0.4184, 0.7577, 0.4434], ["N", 0.3071, 0.5026, 0.7905], ["Mg", 0.5201, 0.0832, 0.3277], ["O", 0.489, 0.6456, 0.9626], ["Mg", 0.8857, 0.8728, 0.5438], ["Mg", 0.2976, 0.3166, 0.354], ["Mg", 0.3171, 0.5272, 0.5166], ["Mg", 0.9082, 0.7782, 0.9904], ["N", 0.6105, 0.6144, 0.7272], ["O", 0.4524, 0.0603, 0.1771], ["Mg", 0.4609, 0.5441, 0.3102], ["N", 0.1071, 0.339, 0.7621], ["N", 0.6991, 0.8888, 0.2434], ["Ta", 0.7498, 0.3704, 0.0176], ["Mg", 0.4488, 0.6031, 0.8102], ["Mg", 0.2284, 0.2148, 0.019], ["O", 0.5821, 0.5207, 0.191], ["N", 0.5282, 0.8766, 0.0574], ["Mg", 0.2413, 0.6528, 0.7135], ["Mg", 0.9751, 0.4584, 0.0825], ["O", 0.6186, 0.218, 0.2578], ["Mg", 0.7952, 0.2432, 0.2327], ["N", 0.9351, 0.1367, 0.2865], ["Mg", 0.6111, 0.3329, 0.4118], ["O", 0.0557, 0.1396, 0.6122], ["Mg", 0.5946, 0.1553, 0.1014], ["Mg", 0.527, 0.0255, 0.5689], ["Mg", 0.7537, 0.1681, 0.4788], ["Mg", 0.8067, 0.3999, 0.5467], ["Mg", 0.2858, 0.9946, 0.4343], ["N", 0.3863, 0.9577, 0.8598], ["O", 0.0703, 0.8379, 0.9202], ["O", 0.3996, 0.7106, 0.2574], ["N", 0.9694, 0.7096, 0.5936], ["Mg", 0.2989, 0.1136, 0.2254], ["O", 0.4252, 0.9169, 0.3744], ["O", 0.4642, 0.3746, 0.3518], ["O", 0.1111, 0.7172, 0.3681], ["N", 0.8052, 0.4133, 0.1527], ["O", 0.5961, 0.3263, 0.7685], ["N", 0.2268, 0.2689, 0.1926], ["Mg", 0.4736, 0.8707, 0.2243], ["Mg", 0.7424, 0.5821, 0.1648], ["O", 0.2784, 0.7901, 0.0185], ["Mg", 0.0547, 0.0792, 0.1704], ["Mg", 0.1978, 0.8947, 0.1263], ["Ta", 0.2034, 0.4283, 0.1447], ["Mg", 0.0263, 0.6428, 0.2355], ["Mg", 0.0261, 0.1031, 0.4482], ["O", 0.2337, 0.0445, 0.0507], ["O", 0.8442, 0.7302, 0.8326], ["Mg", 0.144, 0.9934, 0.6459], ["O", 0.6551, 0.032, 0.4309], ["Mg", 0.5395, 0.3559, 0.2068], ["O", 0.3651, 0.4875, 0.1123], ["N", 0.8509, 0.6289, 0.2855], ["O", 0.9042, 0.3804, 0.9252], ["N", 0.8539, 0.4888, 0.7043], ["Ta", 0.2772, 0.3479, 0.76], ["O", 0.9736, 0.6131, 0.0149], ["O", 0.6217, 0.8409, 0.827], ["O", 0.9346, 0.5006, 0.4738], ["Mg", 0.0166, 0.7799, 0.7623], ["O", 0.2852, 0.7034, 0.5505], ["Mg", 0.7908, 0.8954, 0.8218], ["Mg", 0.0958, 0.4588, 0.4112], ["Mg", 0.2437, 0.6465, 0.3013], ["O", 0.1409, 0.4866, 0.5665], ["Mg", 0.5317, 0.5068, 0.039], ["O", 0.3691, 0.7448, 0.7798], ["Mg", 0.8123, 0.0042, 0.3283], ["Ta", 0.8986, 0.0934, 0.682], ["N", 0.3335, 0.0328, 0.6066], ["O", 0.6448, 0.4417, 0.5356], ["N", 0.708, 0.5082, 0.9428], ["O", 0.5527, 0.1136, 0.9541], ["Mg", 0.1345, 0.7726, 0.528], ["Mg", 0.8928, 0.5645, 0.8775], ["Mg", 0.6118, 0.5994, 0.5475], ["Mg", 0.4175, 0.0118, 0.022]]}, "run_times": ["r²SCAN and HSE06 on the channel's crystal in our DFT code (8 atoms): 279 s on 16 vCPUs (AMD EPYC).", "melt, quench and vibrations of the glass with PET-MAD, 6 runs (140 atoms): 1,659 to 4,506 s each on 4 vCPUs (AMD EPYC, Intel Xeon).", "r²SCAN relaxation of the glass in our DFT code, 6 runs (140 atoms): 149 to 463 s each on 16 vCPUs (AMD EPYC, Intel Xeon).", "levels of the glass in our DFT code, once with HSE06 and twice with dielectric-dependent PBE0, 6 runs (140 atoms): 396 to 1,969 s each on 16 vCPUs (AMD EPYC, Intel Xeon).", "melt and quench of the insulator on the channel with PET-MAD, 10 runs (280 atoms): 936 to 1,945 s each on 16 vCPUs (AMD EPYC, Intel Xeon).", "r²SCAN relaxation of the stack in our DFT code, 10 runs (280 atoms): 390 to 1,287 s each on 16 vCPUs (AMD EPYC, Intel Xeon)."]}